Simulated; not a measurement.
{"series": "Ions by the loss of Cp from FeCp(CO)2X, in the gas", "what_changes": "the ligand X", "about": "These values are gathered from the members' own records, and the series may have further members that aren't given here. A pair of members is compared in the methods that have both. The methods disagree on it if two put it in opposite orders, each by more than any stated margin, and it's otherwise too close to tell if one is within that margin. Signs are counted likewise. A percentage is null where the mean size is within the margin. Agreement between methods doesn't show that they're right.", "quantities": [{"quantity": "the threshold at 0 K of dissociative attachment, with the electron on what is lost, in eV", "methods_and_checks": ["A threshold is the least energy that an electron has to bring for the parts at rest, with no barrier or resonance calculated, and a negative one means that the step gives out energy. Single points in PySCF, in a triple-zeta basis with diffuse functions (quadruple zeta for CCSD(T)), on ωB97X-D3(BJ) structures, with a shared spin–orbit shift and, unless the value is vertical, zero-point energy. A member may never have been made. Each ion has the lowest form that any start reached. Other isomers weren't searched for, and may lie lower. Thresholds of attachment aren't checked against measurements."], "members": [{"member": "e⁻ + FeCpH(CO)2 → FeH(CO)2 + Cp⁻ (X = H)", "note": "The methods disagree on the spin of FeH(CO)2: the doublet is lower in r²SCAN-D4 and B2GP-PLYP-D3(BJ), by up to 0.33 eV. The relaxed FeH(CO)2 is taken as the quartet in every method. The double hybrid lies 0.67 eV outside the other functionals' range for this value. Either side may be wrong, as where one determinant describes a species badly. Its own record has more doubts.", "ωB97M-V": 2.17, "PBE0-D3(BJ)": 2.18, "r²SCAN-D4": 2.93, "B2GP-PLYP-D3(BJ)": 3.61}, {"member": "e⁻ + FeCpMe(CO)2 → FeMe(CO)2 + Cp⁻ (X = Me)", "note": "The methods disagree on the spin of FeMe(CO)2: the doublet is lower in r²SCAN-D4 and B2GP-PLYP-D3(BJ), by up to 0.41 eV. The relaxed FeMe(CO)2 is taken as the quartet in every method. The double hybrid lies 0.63 eV outside the other functionals' range for this value. Either side may be wrong, as where one determinant describes a species badly. Its own record has more doubts.", "ωB97M-V": 1.65, "PBE0-D3(BJ)": 1.6, "r²SCAN-D4": 2.28, "B2GP-PLYP-D3(BJ)": 2.91}, {"member": "e⁻ + FeCpEt(CO)2 → FeEt(CO)2 + Cp⁻ (X = Et)", "note": "FeEt(CO)2 has 1 further Fe–C contact at a bonding distance (2.18 Å) and 1 further Fe–H contact at a bonding distance (1.72 Å). In the reference determinant of B2GP-PLYP-D3(BJ), FeEt(CO)2 is a mixture of spins (⟨S²⟩ is 0.98, against 0.75 for a pure doublet), which makes B2GP-PLYP-D3(BJ) less sure.", "ωB97M-V": 1.46, "PBE0-D3(BJ)": 1.29, "r²SCAN-D4": 1.52, "B2GP-PLYP-D3(BJ)": 1.76}, {"member": "e⁻ + FeCp(SiH3)(CO)2 → Fe(SiH3)(CO)2 + Cp⁻ (X = SiH3, silyl)", "note": "Fe(SiH3)(CO)2 has 1 further Fe–H contact at a bonding distance (1.72 Å). The methods disagree on the spin of Fe(SiH3)(CO)2: the quartet is lower in PBE0-D3(BJ), by up to 0.06 eV. The relaxed Fe(SiH3)(CO)2 is taken as the doublet in every method. The double hybrid lies 0.75 eV outside the other functionals' range for this value. Either side may be wrong, as where one determinant describes a species badly.", "ωB97M-V": 2.4, "PBE0-D3(BJ)": 2.37, "r²SCAN-D4": 2.64, "B2GP-PLYP-D3(BJ)": 3.39}, {"member": "e⁻ + FeCpCl(CO)2 → FeCl(CO)2 + Cp⁻ (X = Cl)", "note": "The methods disagree on the spin of FeCl(CO)2: the doublet is lower in r²SCAN-D4 and B2GP-PLYP-D3(BJ), by up to 0.22 eV. The relaxed FeCl(CO)2 is taken as the quartet in every method. In the reference determinant of B2GP-PLYP-D3(BJ), FeCl(CO)2 is a mixture of spins (⟨S²⟩ is 4.12, against 3.75 for a pure quartet), which makes B2GP-PLYP-D3(BJ) less sure.", "ωB97M-V": 0.84, "PBE0-D3(BJ)": 0.74, "r²SCAN-D4": 1.38, "B2GP-PLYP-D3(BJ)": 1.49}], "agreement": {"margin": 0.05, "all methods": {"on_each_member's_sign": {"agree": 5, "disagree": 0}, "on_each_pair's_order": {"agree": 9, "disagree": 1}}, "PBE0-D3(BJ) against ωB97M-V": {"on_each_member's_sign": {"agree": 5, "disagree": 0}, "on_each_pair's_order": {"agree": 10, "disagree": 0}, "mean_difference": -0.068, "mean_absolute_difference_as_percent_of_the_mean_size": 4.2, "mean_absolute_difference_in_changes_between_members_as_percent_of_their_mean_size": 11.2}, "r²SCAN-D4 against ωB97M-V": {"on_each_member's_sign": {"agree": 5, "disagree": 0}, "on_each_pair's_order": {"agree": 9, "disagree": 1}, "mean_difference": 0.446, "mean_absolute_difference_as_percent_of_the_mean_size": 26.2, "mean_absolute_difference_in_changes_between_members_as_percent_of_their_mean_size": 46.7}, "B2GP-PLYP-D3(BJ) against ωB97M-V": {"on_each_member's_sign": {"agree": 5, "disagree": 0}, "on_each_pair's_order": {"agree": 9, "disagree": 1}, "mean_difference": 0.928, "mean_absolute_difference_as_percent_of_the_mean_size": 54.5, "mean_absolute_difference_in_changes_between_members_as_percent_of_their_mean_size": 75.5}}}, {"quantity": "the threshold at 0 K of dissociative ionisation, in eV", "methods_and_checks": ["A threshold is the least energy that an electron has to bring for the parts at rest, with no barrier or resonance calculated, and a negative one means that the step gives out energy. Single points in PySCF, in a triple-zeta basis with diffuse functions (quadruple zeta for CCSD(T)), on ωB97X-D3(BJ) structures, with a shared spin–orbit shift and, unless the value is vertical, zero-point energy. A member may never have been made. Each ion has the lowest form that any start reached. Other isomers weren't searched for, and may lie lower. The check that follows covers only the members that are marked as within it. On 16 measured thresholds of dissociative ionisation (of halomethanes, three hydrides and three carbonyls), ωB97M-V is off by a mean of 0.25 eV (2.1%), which passes the limit of 3% that was set beforehand, as do its trends."], "members": [{"member": "e⁻ + FeCpH(CO)2 → FeH(CO)2⁺ + Cp + 2 e⁻ (X = H)", "note": "The quintet of FeH(CO)2⁺ lies too close to its triplet to be sure of its spin. In the reference determinant of B2GP-PLYP-D3(BJ), FeH(CO)2⁺ is a mixture of spins (⟨S²⟩ is 2.18, against 2.00 for a pure triplet), which makes B2GP-PLYP-D3(BJ) less sure. Its own record has more doubts.", "ωB97M-V": 11.27, "PBE0-D3(BJ)": 11.37, "r²SCAN-D4": 12.16, "B2GP-PLYP-D3(BJ)": 12.62}, {"member": "e⁻ + FeCpMe(CO)2 → FeMe(CO)2⁺ + Cp + 2 e⁻ (X = Me)", "note": "The methods disagree on the spin of FeMe(CO)2⁺: the triplet is lower in r²SCAN-D4 and B2GP-PLYP-D3(BJ), by up to 0.22 eV. The relaxed FeMe(CO)2⁺ is taken as the quintet in every method.", "ωB97M-V": 10.43, "PBE0-D3(BJ)": 10.55, "r²SCAN-D4": 11.59, "B2GP-PLYP-D3(BJ)": 11.79}, {"member": "e⁻ + FeCpEt(CO)2 → FeEt(CO)2⁺ + Cp + 2 e⁻ (X = Et)", "note": "In the reference determinant of B2GP-PLYP-D3(BJ), FeEt(CO)2⁺ is a mixture of spins (⟨S²⟩ is 2.32, against 2.00 for a pure triplet), which makes B2GP-PLYP-D3(BJ) less sure.", "ωB97M-V": 10.05, "PBE0-D3(BJ)": 10.08, "r²SCAN-D4": 10.77, "B2GP-PLYP-D3(BJ)": 11.18}, {"member": "e⁻ + FeCp(SiH3)(CO)2 → Fe(SiH3)(CO)2⁺ (rearranged) + Cp + 2 e⁻ (X = SiH3, silyl)", "note": "Fe(SiH3)(CO)2⁺ has 1 stretched or broken Fe–H bond (3.06 Å). So this value isn't comparable with an intact ion's. The double hybrid lies 0.97 eV outside the other functionals' range for this value. Either side may be wrong, as where one determinant describes a species badly. In ωB97M-V, Fe(SiH3)(CO)2⁺ is a mixture of spins (⟨S²⟩ is 2.23, against 2.00 for a pure triplet), and no energy is corrected for that.", "ωB97M-V": 11.24, "PBE0-D3(BJ)": 11.23, "r²SCAN-D4": 11.95, "B2GP-PLYP-D3(BJ)": 12.92}, {"member": "e⁻ + FeCpCl(CO)2 → FeCl(CO)2⁺ + Cp + 2 e⁻ (X = Cl)", "ωB97M-V": 10.32, "PBE0-D3(BJ)": 10.35, "r²SCAN-D4": 11.33, "B2GP-PLYP-D3(BJ)": 11.02}], "agreement": {"margin": 0.05, "all methods": {"on_each_member's_sign": {"agree": 5, "disagree": 0}, "on_each_pair's_order": {"agree": 8, "disagree": 2}}, "PBE0-D3(BJ) against ωB97M-V": {"on_each_member's_sign": {"agree": 5, "disagree": 0}, "on_each_pair's_order": {"agree": 9, "disagree": 0, "too_close_to_tell": 1}, "mean_difference": 0.054, "mean_absolute_difference_as_percent_of_the_mean_size": 0.5, "mean_absolute_difference_in_changes_between_members_as_percent_of_their_mean_size": 9.8}, "r²SCAN-D4 against ωB97M-V": {"on_each_member's_sign": {"agree": 5, "disagree": 0}, "on_each_pair's_order": {"agree": 9, "disagree": 0, "too_close_to_tell": 1}, "mean_difference": 0.898, "mean_absolute_difference_as_percent_of_the_mean_size": 8.4, "mean_absolute_difference_in_changes_between_members_as_percent_of_their_mean_size": 35.4}, "B2GP-PLYP-D3(BJ) against ωB97M-V": {"on_each_member's_sign": {"agree": 5, "disagree": 0}, "on_each_pair's_order": {"agree": 8, "disagree": 1, "too_close_to_tell": 1}, "mean_difference": 1.24, "mean_absolute_difference_as_percent_of_the_mean_size": 11.7, "mean_absolute_difference_in_changes_between_members_as_percent_of_their_mean_size": 65.2}}}, {"quantity": "the threshold at 0 K of dissociative attachment, with the electron on what remains, in eV", "methods_and_checks": ["A threshold is the least energy that an electron has to bring for the parts at rest, with no barrier or resonance calculated, and a negative one means that the step gives out energy. Single points in PySCF, in a triple-zeta basis with diffuse functions (quadruple zeta for CCSD(T)), on ωB97X-D3(BJ) structures, with a shared spin–orbit shift and, unless the value is vertical, zero-point energy. A member may never have been made. Each ion has the lowest form that any start reached. Other isomers weren't searched for, and may lie lower. Thresholds of attachment aren't checked against measurements."], "members": [{"member": "e⁻ + FeCpH(CO)2 → FeH(CO)2⁻ + Cp (X = H)", "note": "The double hybrid lies 1.37 eV outside the other functionals' range for this value. Either side may be wrong, as where one determinant describes a species badly. In ωB97M-V, FeH(CO)2⁻ is a mixture of spins (⟨S²⟩ is 2.54, against 2.00 for a pure triplet), and no energy is corrected for that.", "ωB97M-V": 2.47, "PBE0-D3(BJ)": 2.21, "r²SCAN-D4": 2.43, "B2GP-PLYP-D3(BJ)": 3.84}, {"member": "e⁻ + FeCpMe(CO)2 → FeMe(CO)2⁻ + Cp (X = Me)", "note": "The double hybrid lies 1.21 eV outside the other functionals' range for this value. Either side may be wrong, as where one determinant describes a species badly. In ωB97M-V, FeMe(CO)2⁻ is a mixture of spins (⟨S²⟩ is 2.55, against 2.00 for a pure triplet), and no energy is corrected for that.", "ωB97M-V": 2.01, "PBE0-D3(BJ)": 1.71, "r²SCAN-D4": 1.95, "B2GP-PLYP-D3(BJ)": 3.21}, {"member": "e⁻ + FeCpEt(CO)2 → FeEt(CO)2⁻ (rearranged) + Cp (X = Et)", "note": "FeEt(CO)2⁻ has 1 stretched or broken Fe–C bond (3.10 Å) and 1 stretched or broken Fe–H bond (3.31 Å). So this value isn't comparable with an intact ion's. The double hybrid lies 1.26 eV outside the other functionals' range for this value. Either side may be wrong, as where one determinant describes a species badly. In ωB97M-V, FeEt(CO)2⁻ is a mixture of spins (⟨S²⟩ is 2.55, against 2.00 for a pure triplet), and no energy is corrected for that.", "ωB97M-V": 2.13, "PBE0-D3(BJ)": 1.83, "r²SCAN-D4": 2.09, "B2GP-PLYP-D3(BJ)": 3.39}, {"member": "e⁻ + FeCp(SiH3)(CO)2 → Fe(SiH3)(CO)2⁻ (rearranged) + Cp (X = SiH3, silyl)", "note": "Fe(SiH3)(CO)2⁻ has 1 stretched or broken Fe–H bond (3.41 Å). So this value isn't comparable with an intact ion's. The double hybrid lies 1.80 eV outside the other functionals' range for this value. Either side may be wrong, as where one determinant describes a species badly. In ωB97M-V, Fe(SiH3)(CO)2⁻ is a mixture of spins (⟨S²⟩ is 2.40, against 2.00 for a pure triplet), and no energy is corrected for that.", "ωB97M-V": 2.29, "PBE0-D3(BJ)": 2.05, "r²SCAN-D4": 2.28, "B2GP-PLYP-D3(BJ)": 4.09}, {"member": "e⁻ + FeCpCl(CO)2 → FeCl(CO)2⁻ + Cp (X = Cl)", "note": "In ωB97M-V, FeCl(CO)2⁻ is a mixture of spins (⟨S²⟩ is 2.47, against 2.00 for a pure triplet), and no energy is corrected for that.", "ωB97M-V": 0.81, "PBE0-D3(BJ)": 0.42, "r²SCAN-D4": 0.54, "B2GP-PLYP-D3(BJ)": 1.41}], "agreement": {"margin": 0.05, "all methods": {"on_each_member's_sign": {"agree": 5, "disagree": 0}, "on_each_pair's_order": {"agree": 9, "disagree": 1}}, "PBE0-D3(BJ) against ωB97M-V": {"on_each_member's_sign": {"agree": 5, "disagree": 0}, "on_each_pair's_order": {"agree": 10, "disagree": 0}, "mean_difference": -0.298, "mean_absolute_difference_as_percent_of_the_mean_size": 15.3, "mean_absolute_difference_in_changes_between_members_as_percent_of_their_mean_size": 9.4}, "r²SCAN-D4 against ωB97M-V": {"on_each_member's_sign": {"agree": 5, "disagree": 0}, "on_each_pair's_order": {"agree": 10, "disagree": 0}, "mean_difference": -0.084, "mean_absolute_difference_as_percent_of_the_mean_size": 4.3, "mean_absolute_difference_in_changes_between_members_as_percent_of_their_mean_size": 15.0}, "B2GP-PLYP-D3(BJ) against ωB97M-V": {"on_each_member's_sign": {"agree": 5, "disagree": 0}, "on_each_pair's_order": {"agree": 9, "disagree": 1}, "mean_difference": 1.25, "mean_absolute_difference_as_percent_of_the_mean_size": 64.2, "mean_absolute_difference_in_changes_between_members_as_percent_of_their_mean_size": 71.4}}}]}